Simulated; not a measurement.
{"film": "amorphous In–Ga oxide (In:Ga = 1:1)", "defect": "one added H", "method": "Plane-wave PAW DFT in VASP 6.6.1, with the potentials In_d, Ga_d_GW, Zn, O and H, at 450 eV, in a periodic amorphous cell of about 72 metal atoms, made self-consistent at the one k-point (¼, ¼, ¼). Each run begins with a rough one in PBEsol, which in a charged cell gives a BRMIX warning, as it starts from neutral atoms. Every run is a single point at a structure that r²SCAN relaxed in our DFT code, in a cell that a learned potential had quenched. A defect's structure is a minimum from a search about one site. It needn't be the lowest there, nor its charge the stable one. The cell has one defect for about 100 O, and a uniform background cancels any charge. Its O are matched to the perfect film's by the least movement, which also names any vacant site, and a distance from the defect is from the nearest of that site and its H. r²SCAN and LAK are meta-GGAs, and HSE06 is a screened hybrid. A quadrupole coupling, as NMR sees it, is C_Q = eQV_zz/h, where V_zz is the largest principal value in size of the electric field gradient at the nucleus, with the atoms at rest and no spin. η is that tensor's asymmetry, from 0 to 1, and near 1 the sign of C_Q means little. Q is 2.85783 for ²H, −25.58 for ¹⁷O, 772 for ¹¹⁵In, 107 for ⁷¹Ga and 122 for ⁶⁷Zn, in mb (Pyykkö, Mol. Phys. 116, 1328, 2018), the last good to 8%. The cores are frozen, so their polarisation is left out. The atoms described are any H, any hydroxyl's O, the nearest metal to any H on metal and, where electrons are trapped, the nearby metal or pair of metals whose spheres gain most s electrons in r²SCAN. Beside an H, those must also match the metals that hold the electrons in our DFT code. If that leaves no O or no metal, the most changed one is added, which is that within 4 Å whose 1s level the defect moves most, up or down. In, Ga and Zn count as bonded to O within 2.65, 2.35 and 2.5 Å, and to H within 2.45, 2.2 and 2.25, and H to O within 1.3.", "film's_making": "The film is modelled by 8 cubic, periodic and stoichiometric cells of 180 atoms, with no surface and no hydrogen of their own. A learned potential cooled each from a melt, at 10 K/ps from 1,900 to 700 K, at no pressure. r²SCAN relaxed the cells to zero pressure, though a cube keeps a shear stress of about 1 GPa, and aged them: it put a vacancy (neutral, and +2) or a proton at each O, or a hydride beside each metal atom, relaxed, undid that and relaxed again, and kept any form that was over 0.04 eV lower with no O–O or metal–metal bond. A wider search can still find lower ones. A sputtered or ALD film isn't made so, and its structure may differ.", "known_errors": "Against PySCF's r²SCAN with all electrons in 11 small molecules, the gradients at In, Ga and Zn were on average 10 to 12% too small with the usual potentials, and 2 to 4% with semicore ones, which free the next s and p shells. With either they were about 4% too small at O, and 3% too large at H. In four cells of amorphous InGaZnO₄, semicore potentials raised In's by 10%, Ga's by 9% and Zn's by 4%. No value here is corrected for that. In five defects' cells with the usual potentials, a cutoff of 600 eV or four k-points moved an element's in r²SCAN by under 1% on average. No larger cell was tried, and no second code has repeated a film.", "lab_check": "Against seven measured couplings of Zn, Ga and O in crystalline oxides and hydroxides, r²SCAN's median miss was 20%, which misses our bar of 15%, LAK's 20% and HSE06's 18%. r²SCAN's were 20 to 26% too small at three Ga, 43% at the one Zn, and up to 17% too large at three O. With semicore potentials, which we tried afterwards, its median miss was 18%. We found none at In or H, or in a film.", "series": "Quadrupole couplings: added H atoms in amorphous In–Ga oxide (In:Ga = 1:1)", "cell": {"name": "cell 8, site 88", "atoms_with_no_defect": "In36 Ga36 O108", "side_Å": 13.16, "film's_density_g/cm³": 6.02}, "charge": "+1", "hydrogen_is": "a hydroxyl", "atoms_within_4_Å_of_the_defect_or_described_below,_by_their_numbers_in_this_cell,_xyz_in_Å": "H 180: 0.00 0.00 0.00; O 146: -0.62 0.72 -0.29; O 137: 0.72 -1.27 0.85; O 148: 1.86 1.32 0.47; Ga 63: -1.88 0.30 -1.63; In 25: -0.90 -0.99 2.29; In 15: 0.33 2.61 -0.47; Ga 69: 2.27 -0.42 1.54; O 157: 1.48 -0.95 -2.18; O 85: -2.40 -1.57 0.75; O 127: -1.47 -1.47 -2.14; O 158: -1.84 0.93 2.30; In 0: 2.69 0.57 -1.44; In 31: 1.73 -2.51 -0.81; O 124: -0.92 1.12 -2.97; O 173: 0.60 0.47 3.27; O 88: 3.26 -1.08 -0.01; O 135: -3.21 1.16 -0.73; In 21: -1.86 -2.99 -0.66; Ga 56: -0.47 2.05 2.93; Ga 50: -3.22 1.19 1.13; In 19: 0.11 -0.54 -3.72; O 113: -0.90 3.44 1.34; O 75: -0.50 -3.07 2.42; O 108: 0.01 -3.74 -1.36; O 161: 2.25 2.59 -2.05", "nuclei": [{"nucleus": "²H of atom 180", "is": "a hydroxyl's H", "neighbours_(and_how_many_O_each_metal_has)": "nearest O at 0.994 and 1.69 Å; its O has Ga at 1.88 Å (4 O), In at 2.12 Å (6 O)", "C_Q_MHz": {"r²SCAN": 0.202, "LAK": 0.2, "HSE06": 0.203}, "η": {"r²SCAN": 0.06, "LAK": 0.06, "HSE06": 0.06}}, {"nucleus": "¹⁷O of atom 146", "is": "a hydroxyl's O", "neighbours_(and_how_many_O_each_metal_has)": "Ga at 1.88 Å (4 O), In at 2.12 Å (6 O); H at 0.994 Å", "from_the_defect_Å": 0.99, "in_the_perfect_film": "Ga at 1.84 Å (4 O), In at 2.09 Å (5 O), Ga at 2.19 Å (5 O)", "moved_from_there_Å": 0.66, "in_the_perfect_film_in_r²SCAN": {"C_Q_MHz": 3.46, "η": 0.41}, "C_Q_MHz": {"r²SCAN": 5.92, "LAK": 5.81, "HSE06": 6.05}, "η": {"r²SCAN": 0.76, "LAK": 0.87, "HSE06": 0.73}}, {"nucleus": "⁷¹Ga of atom 50", "is": "the most changed metal within 4 Å", "neighbours": "O at 1.83, 1.86, 1.86 and 1.89 Å; nearest metal Ga at 3.16 Å", "from_the_defect_Å": 3.61, "in_the_perfect_film": "O at 1.89, 1.89, 1.92, 1.97 and 2.19 Å; nearest metal Ga at 2.88 Å", "moved_from_there_Å": 0.22, "in_the_perfect_film_in_r²SCAN": {"C_Q_MHz": -20.2, "η": 0.34}, "C_Q_MHz": {"r²SCAN": -16.0, "LAK": -16.0, "HSE06": -16.6}, "η": {"r²SCAN": 0.63, "LAK": 0.62, "HSE06": 0.62}}], "other_atoms_within_4_Å": {"columns": "the atom (and its neighbours), its distance from the defect in Å, C_Q in MHz in the perfect film in r²SCAN, the same here in r²SCAN, LAK and HSE06, and η here in r²SCAN", "rows": ["O 137 (In2Ga, was In2Ga2) 1.68 2.78 3.15 3.02 3.28 0.40", "O 148 (In2Ga2) 2.33 2.83 2.60 2.42 2.76 0.62", "Ga 63 (4 O) 2.50 -17.5 -19.6 -19.8 -20.4 0.28", "In 25 (6 O) 2.65 -193 201 199 210 0.79", "In 15 (6 O, was 5 O) 2.67 317 302 299 317 0.80", "Ga 69 (5 O) 2.78 -21.3 -20.7 -21.0 -21.4 0.60", "O 157 (In3) 2.81 5.27 5.38 4.94 5.68 0.35", "O 85 (In2Ga) 2.97 4.49 4.52 4.22 4.74 0.19", "O 127 (In2Ga2) 2.99 -3.43 -2.60 -2.58 2.66 0.98", "O 158 (InGa2) 3.09 -4.31 5.11 4.71 5.33 0.84", "In 0 (5 O) 3.10 260 264 260 279 0.95", "In 31 (6 O) 3.16 -136 -142 -140 -149 0.32", "O 124 (In2Ga) 3.30 3.62 5.32 5.01 5.52 0.30", "O 173 (InGa2) 3.36 5.17 4.83 4.64 4.97 0.50", "O 88 (In3Ga) 3.43 -2.15 -2.23 -2.09 -2.32 0.92", "O 135 (InGa2) 3.49 4.51 4.69 4.29 4.91 0.57", "In 21 (5 O) 3.58 305 312 307 327 0.45", "Ga 56 (5 O) 3.61 15.2 14.0 -14.2 14.6 0.99", "In 19 (6 O) 3.76 306 290 286 302 0.11", "O 113 (In2Ga2) 3.80 -2.81 -2.84 -2.74 -2.89 0.49", "O 75 (In2Ga) 3.94 2.62 3.04 2.83 3.20 0.94", "O 108 (In3Ga) 3.98 1.78 1.61 1.49 1.72 0.76", "O 161 (In2Ga2, was InGa2) 4.00 4.28 3.56 3.35 3.73 0.49"]}, "run_times": ["r²SCAN ground state, with core levels and field gradients, in VASP, 2 runs (180 to 181 atoms): 628 to 702 s each on 16 vCPUs (AMD EPYC, Intel Xeon).", "LAK ground state, with core levels and field gradients, in VASP (181 atoms): 817 s on 16 vCPUs (Intel Xeon).", "HSE06 ground state, with core levels and field gradients, in VASP (181 atoms): 2,808 s on 16 vCPUs (Intel Xeon)."]}